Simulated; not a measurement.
{"formula": "Zn6InGa8", "space_group": "R-3", "property": "optical response and colour of a metal", "method": {"name": "r²SCAN", "program": "dft", "known_error": "In our tests on 21 metals, its reflectance near 633 nm missed the measured one by 4 percentage points in the median, but by 19 to 28 in copper, TiN and AuAl₂, and in an earlier test by 38 in VN."}, "notes": ["The spectrum is that of independent particles, without local fields or spin–orbit coupling. The free electrons' damping isn't calculated, but taken as 0.1 eV. The transitions between bands are smeared by 0.1 eV, and their lifetimes, which would smooth peaks and dips, are left out.", "A reflectance is a flat surface's at normal incidence, and the colour is that of its mirror reflection in daylight. They and ε are means over polarisations. The film is free-standing and has that mean ε, and the sunlight is AM1.5G. The sphere is far smaller than the wavelength, and a value for a range is a mean over photon energy.", "The lowest plasmon is taken as the first energy at which ε₁ rises through zero with an ε₂ under 2, or under 5 if that zero is sharp. The strongest peak of energy loss can lie far higher. Over 8 eV ε₁ often grazes zero, so the plasmon can be many eV wide, and another zero could have counted. Its energy hasn't been tested against measurement."], "structure": {"cell": {"a": 8.061, "c": 14.119}, "sites": [["Zn", "18f", 0.0089, 0.1985, 0.6358], ["In", "3a", 0, 0, 0], ["Ga", "6c", 0, 0, 0.2072], ["Ga", "18f", 0.0087, 0.3339, 0.1333]], "relaxed_in": "r²SCAN", "starting_structure": "a calculated one from the Alexandria database"}, "values": {"unscreened_plasma_energy_of_free_electrons_eV": 6.68, "least_unscreened_plasma_energy_over_polarisations_eV": 5.24, "polarisation_of_plasmon_and_onset": "across c", "lowest_plasmon_eV": 13.09, "interband_onset_eV": null, "reflectance_percent": {"450 nm": 86, "550 nm": 85, "633 nm": 84, "650 nm": 84}, "permittivity_at_633_nm": {"ε1": -41, "ε2": 33}, "interband_ε2": {"0.5 eV": 201, "0.75 eV": 146, "1 eV": 103, "1.25 eV": 70, "1.5 eV": 54, "2 eV": 31, "3 eV": 9.4, "5 eV": 1.9}, "plasmonic_quality_−ε1/ε2_at_633_nm": 1.2, "colour_CIELAB": {"L*": 94, "a*": 0, "b*": -1, "C*": 1}, "sunlight_absorbed_by_an_opaque_piece_percent": 15, "daylight_through_a_10_nm_film_percent": 9, "width_of_hyperbolic_range_eV": 0.0, "absorption_of_a_small_sphere_in_water_um2_per_um3": {"400 to 700 nm": 4.2, "700 to 1350 nm": 1.3}, "mean_interband_ε2_from_800_to_2500_nm": 107}, "ground_state": {"method": "r²SCAN", "program": "dft", "energy_above_hull_meV_per_atom": 86, "magnetic_order": "none"}, "notes_on_the_results": {"notes": ["The free electrons' plasma energy is 6.68 eV (7.3 across c and 5.2 along c). The plasmon is given for light polarised across c, where the crystal conducts best. With the transitions between bands, the lowest plasmon lies at 13.09 eV, where that polarisation's ε₁ rises through zero and ε₂, with the free electrons' part, is 0.29.", "For light polarised across c, the ε₂ of the transitions between bands is already over 1 at 0.3 eV, the lowest energy that is looked at, so no onset is given. A clear window, in which it stays under 1 just above the plasmon, is looked for only where the plasmon lies under 5 eV.", "At 633 nm, depending on the polarisation, it reflects 87% across c and 78% along c, a contrast of 9 points.", "The absorption of a small sphere of it in water has no strong, clear peak between 0.5 and 5 eV, but rises to 51 μm² per μm³ by 5 eV. The sphere's plasmon needs ε₁ near −3.5 and a small ε₂."]}, "run_times": {"this_property": ["r²SCAN single point with independent-particle optics (15 atoms, 324 k-points, 174 bands, k·p interpolation between the k-points): 60 s on 16 vCPUs (AMD EPYC)."]}}